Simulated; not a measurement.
{"formula": "Ir2S3", "space_group": "Pbcn", "property": "barrier to an ion's migration", "of": {"ion": "Ir", "charge": 3, "mechanism": "vacancy", "path": "the easiest"}, "method": {"name": "r²SCAN in a supercell, on paths from nudged elastic bands in the learned potential PET-MAD", "program": "The DFT code, with UPET 0.3.1 and ASE 3.30 for the paths", "known_error": ""}, "notes": ["The barrier is the least energy, above the lowest form of one isolated vacancy, at which the hops that were found join into an endless path. The energy to make the vacancy, its binding to other defects, and zero-point motion are left out.", "The potential's own figures and the size corrections come from structures that the learned potential PET-MAD relaxed and DFT didn't. The potential was trained on r²SCAN, and has no notion of charge.", "Each energy has its own size correction, for the strain between the defect and its periodic copies, which the potential finds in a cell of 320 atoms. By a sum over point charges, the charge's interaction with its copies makes the barrier too high by about 1.4 eV divided by the static permittivity, which wasn't calculated.", "For such a defect a potential can be much farther from DFT than for a simple ion in a salt.", "The search follows a limited number of forms and hops, and can miss a lower path.", "Fixed settings of the search for hops, unless a run says otherwise: BFGS relaxes the defect's forms to 0.015 eV/Å or for 150 steps, whichever comes first. Each hop is first relaxed halfway along, in up to 5 of the roomiest ways past the atoms in between. Only hops that may bear on a barrier, and a few more, get a band, by one of those ways. Another way gets one only if its middle lies below that band's top, so a lower way can be missed. A band starts with 5 to 9 images between its ends, and has springs of 1 eV/Å² and the improved tangent. FIRE moves it to 0.3 eV/Å or for 25 steps, and then, with its top image climbing and looser limits for the others, to 0.04 eV/Å or for 80 steps. A band that passes a resting place is split there. A top image that hasn't settled is then moved on its own, by BFGS. A hop is given up if its ends relax to other places, if over 0.12 eV/Å is left on its top image, or if an atom jumps over 2.2 Å between images. In a larger cell BFGS relaxes each form and saddle to 0.01 eV/Å or for 110 steps, with a saddle kept from moving along its unstable mode, or along its band if none is found. It counts as lost there if its fastest atom's distance to one of its 4 nearest neighbours changes by over 0.3 Å. Any band still running 120 minutes into the search is stopped, and so is any relaxation at 180 minutes.", "Fixed settings of the denser bands in PET-MAD: up to 12 hops that still have no saddle, and may decide the easiest path or the barrier that was asked for, get such bands from two starts, and keep the lower. Those have 7 to 35 images between their ends, whatever number the run has set, and springs of 5 eV/Å². FIRE moves them whole for up to 250 steps, and only then do their top images climb, by BFGS. They are given up 220 minutes into the search, and in this potential the search's other two limits on time are 180 minutes longer than usual.", "Fixed settings of DFT's correction of a hop: it takes up to 10 quasi-Newton steps, which start from the potential's force constants and move no atom over 0.2 Å. They end once the next is predicted to change the energy by under 0.02 eV, or 0.06 after the last that is allowed, and that change is added. A saddle whose first forces reach 0.15 eV/Å (rms) is also tested by a step off it, if any step is left.", "The values leave out spin–orbit coupling."], "values": {"barrier_eV": 3.24, "path_crosses_the_crystal": "along b", "hops_calculated_in_DFT": [{"between": "two Ir sites", "length_Å": 3.86, "direction": "in the ab plane", "saddle_above_the_lowest_form_eV": 3.24}], "neighbours_of_the_moving_ion": {"at_the_limiting_saddle": "4 S at 2.20 to 2.35 Å, 1 more S at 3.06 Å and 2 Ir at 3.07 to 3.22 Å", "nearest_other_atom_there": "S at 3.50 Å", "nearest_S_there_had_they_not_moved": "2.05 to 2.29 Å", "nearest_S_when_it_is_on_its_lattice_site": "6 at 2.31 to 2.42 Å"}, "size_correction_in_the_barrier_eV": -0.04, "by_the_learned_potential_alone": {"barrier_eV": 2.81, "energies_along_the_limiting_hop_without_size_correction_eV": [0.0, 0.74, 2.13, 2.8, 2.34, 2.85, 2.7, 1.73, 0.02], "limiting_hop_bows_by_Å": 0.7}}, "structure": {"cell": {"a": 8.502, "b": 6.027, "c": 6.167}, "sites": [["Ir", "8d", 0.1078, 0.2493, 0.0297], ["S", "4c", 0, 0.5452, 0.25], ["S", "8d", 0.1502, 0.1093, 0.391]], "relaxed_in": "r²SCAN", "starting_structure": "a calculated one from the Materials Project"}, "ground_state": {"method": "r²SCAN", "program": "dft", "energy_above_hull_meV_per_atom": 0, "magnetic_order": "none"}, "notes_on_the_results": {"notes": ["The supercell has 80 atoms and repeats every 12.1 Å, with the crystal's lattice held. The vacancy is made by removing Ir³⁺, against a uniform background charge, so no polaron goes with it. A real vacancy may take a lower charge than that.", "In the potential, and before any correction for the cell's size, the limiting hop has a resting place on the way, 0.51 eV below the saddle.", "The supercell's net moment is 0.0 μB with the vacancy at rest, and 2.0 at the saddle, where the moving Ir has 0.6. Each was started from one pattern of spins, and other states of the spins or orbitals, which weren't searched, could shift the barrier.", "On the potential's vacancy and saddle, r²SCAN found forces of 0.26 eV/Å (rms). Relaxing them in r²SCAN moved atoms by up to 0.10 Å. That took 2 steps for the vacancy and 5 steps for the saddle.", "Of 9 candidate hops, the potential has a finished band for 8. With no correction for the cell's size, it has the limiting hop's top at 2.85 eV. The lowest hops that this calculation left to the potential are one of 3.92 Å in the ac plane, with its top at 3.46 eV; one of 3.28 Å along ⟨102⟩, at 3.98 eV; one of 3.54 Å, at 4.40 eV. Those with no finished band include one of 3.91 Å in the ac plane, whose roughly relaxed middle lies at 2.93 eV.", "Joining hops into one network in all three directions takes 3.50 eV, by a calculation that rests partly on structures which only the potential relaxed.", "In the supercell the potential has 2.85 eV for the saddle that limits its own easiest path, and on the same structures, with no atom moved, a second potential, PET-OMat, has 2.88 eV.", "The remaining notes are on the crystal's structure and ground state.", "At its size, the gap in r²SCAN is typically 20 to 40% too narrow, by our tests, and can be under half the real one."]}, "run_times": {"this_property": ["The learned potential PET-MAD, relaxations and nudged elastic bands for a vacancy's hops, then single points of the smaller cell in PET-OMat (79 atoms, at least 8 paths, minima and saddles relaxed again with 319 atoms): 41 min on 16 vCPUs (AMD EPYC).", "The learned potential PET-MAD, finite-difference Hessian to precondition DFT's steps, 2 runs (79 atoms): 68 to 78 s each on 4 vCPUs (AMD EPYC).", "r²SCAN single point, 10 runs (79 atoms, 1 k-point, spin-polarised, charged cell): 17 to 35 s each on 16 vCPUs, summing to 3.8 min.", "Together these used 12 vCPU-hours."]}}